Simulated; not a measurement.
{"property": "core-level binding energies and their shifts (XPS)", "surface": "Ru(0001), with a quarter layer of O in hcp hollows (2×2)", "species": "SiH2 (silylene), adsorbed whole. Its Si is bonded to 1 O and 2 Ru of the surface; 1 of its H is bonded to 1 Ru of the surface. Within the slab 2 Ru–O bonds opened.", "structure_from": "r²SCAN+rVV10 in our DFT code relaxed it, after a search with a learned potential. It's the lowest structure found in which the adsorbate stays whole, and its reactions, which may lead lower, weren't searched for. In that functional it lies at -4.62 eV from the clean slab and the free adsorbate.", "series": ["Core levels after adsorption of SiHx on Ru(0001), with a quarter layer of O in hcp hollows (2×2), changing the number of H", "Core levels after adsorption of SiH2 on the metals, nitrides and oxides that meet in selective deposition, changing the surface", "Core levels after adsorption of SiH2 on Ru(0001), changing how the surface is ended"], "slab": "The slab was cut from the bulk crystal, with 4 atomic layers. The lowest 2 are held at the bulk's places. Here its cell has 64 Ru, 4 O, Si and 2 H in all, on 1.01 nm², which makes 0.99 of the added species per nm².", "definition": "A binding energy is the energy that takes one electron out of that atom's core shell, with the other electrons relaxed and the nuclei held, as in the main line of an X-ray photoelectron spectrum (XPS). It counts from the Fermi level. For a shift from a gas, the clean face's work function is added. A shift is this line less the other, so that a positive one is a higher binding energy. Its initial-state part is the change in the depth of the shell's Kohn–Sham level without a hole, and its final-state part is the rest, which is negative where the hole is better screened. Satellites, multiplets and vibrations are left out.", "method": "Plane-wave PAW DFT in VASP 6.6.1, in r²SCAN, RPBE and PBEsol, all on that one structure, with a cutoff of 450 eV, real-space projectors, Gaussian smearing of 0.15 eV, a shifted 3×3 mesh, and the Coulomb kernel cut off across the vacuum. The PAW files are Ru, O, Si_GW and H. Each energy is the difference of two self-consistent total energies, with and without the hole (ΔSCF). The hole is spherical and has no spin, and the rest of the core is frozen. The runs have no spin. The electron goes to the Fermi level. Our own classical correction, for a charge and its mirror image with the calculated dipole, takes out the repulsion of the hole's periodic images. Charges are Bader's, from critic2, and count the hole's own. They're only a rough guide to a shift, since a hole makes its atom's basin swell, and the border between two atoms of one element moves easily. So a species' gain of Bader electrons overstates what the hole draws from the slab, most of all where its atom is bonded to the surface. A bond here is a distance within about 0.4 Å of the sum of two covalent radii. For H that is 0.3 Å, but one of the species' that bridges to the surface stays bonded until it's about a fifth further off than in the free molecule.", "scale": "The calculation gives only differences, so each functional is made to match one measured line of each element, which no shift depends on: Si 2p3/2 at 107.1 eV in SiH4 gas (our estimate from the 107.3 eV that Ozaki et al., 2016 give for Si 2p, which we take for the doublet's centre); Ru 3d5/2 at 280 eV from the Fermi level in ruthenium (as given by the X-Ray Data Booklet); O 1s at 539.9 eV in H2O gas (as given by Ozaki et al., 2016).", "known_errors": "Our lab check was on faces of metals, clean and with atoms or small molecules. r²SCAN missed 19 measured shifts of the substrate's own top atoms by 0.07 eV on average, or 20% of their mean size (RPBE by 0.06 eV and PBEsol by 0.06 eV), and by 0.1 at most, and had the right sign in 15 of the 15 of 0.2 eV or more. It missed 34 binding energies by 0.20 eV on average, or 0.05% (RPBE by 0.26 eV and PBEsol by 0.27 eV), and by 0.7 at most. In a change of those from one species or surface to another it missed by 0.29 eV, or 23% of the changes' mean size. That met our own marks. It had no case like this one, with such a species on this sort of substrate, so these values' errors may be larger. On the molecules by which we chose the PAW files, r²SCAN's shifts differed on average from those of all-electron PySCF, whose whole core relaxes, by 0.18 eV for Si (7%; 6 molecules; 0.11 eV in the final-state part alone), 0.34 eV for Ru (5%; 3 molecules; 0.07 eV in the final-state part alone) and 0.03 eV for O (2%; 8 molecules; 0.05 eV in the final-state part alone). In tests on Al, Cu or Ru, a line moved by 0.02 eV on average and 0.07 at most with the holes twice as far apart, at the same coverage (6 holes, in PBEsol); by 0.01 eV on average and 0.02 at most with a finer k-mesh (6 holes, in PBEsol); by 0.04 eV on average and 0.14 at most with a cutoff of 600 eV and exact projectors (6 holes, in r²SCAN). At the top of a tall species the holes' distance moved one by 0.11 eV. No thicker slab of a metal was tested. No shift of a surface species from a free molecule was checked against measurements, and such a one also has the error of the face's vacuum level. The lines are for this coverage, and include the field of the species in the other cells. In three PBEsol tests outside metals, a quarter of the coverage moved a line by 0.14 to 0.37 eV, or 14 to 27% of the species' change to the vacuum level. A line also depends on its structure: bonds 0.02 Å shorter moved one molecule's Hf 4f by 0.22 eV.", "substrate": {"about": "Its own lines are of a hole in a supercell of 96 atoms of the bulk crystal, at the slab's calculated lattice. The scales' crystals have lattices of their own, so even a pure metal's line can differ a little from the one that sets its scale.", "binding_energy_eV": {"Ru 3d5/2": {"r²SCAN": 279.99, "RPBE": 280.0, "PBEsol": 279.99}}, "clean_face's_work_function_eV": {"r²SCAN": 5.21, "RPBE": 5.02, "PBEsol": 5.3}, "work_function_with_the_species_in_r²SCAN_eV": 5.31}, "lines": [{"line": "Si 2p3/2", "atom": "Si1", "which_is": "Si in SiH2, bonded to 2 H, and to O and 2 Ru of the surface", "atoms_like_it_with_itself": 1, "bond_lengths_ang": {"H": [1.49, 1.75], "surface O": [1.63], "surface Ru": [2.4, 2.51]}, "height_over_the_clean_face's_outermost_heavy_atom_ang": 0.8, "binding_energy_eV": {"r²SCAN": 99.67, "RPBE": 99.71, "PBEsol": 99.73}, "shifts": [{"from": "free SiH2's Si bonded to 2 H", "eV": {"r²SCAN": -3.4, "RPBE": -3.57, "PBEsol": -3.39}, "initial-state_part_in_r²SCAN_eV": 0.46, "final-state_part_in_r²SCAN_eV": -3.86}], "in_r²SCAN": {"bader_charge_without_and_with_the_hole_e": [2.14, 1.33], "species'_gain_of_bader_electrons_with_the_hole": 1.25, "correction_for_the_hole's_images_already_included_eV": -0.01}}, {"line": "Ru 3d5/2", "atom": "Ru2", "which_is": "surface Ru bonded to H and 9 Ru, and to Si of the species", "atoms_like_it_with_itself": 1, "bond_lengths_ang": {"H": [1.71], "Ru": "2.60 to 2.72", "species Si": [2.51]}, "height_over_the_clean_face's_outermost_heavy_atom_ang": -1.2, "binding_energy_eV": {"r²SCAN": 279.72, "RPBE": 279.75, "PBEsol": 279.73}, "shifts": [{"from": "the substrate's own line", "eV": {"r²SCAN": -0.27, "RPBE": -0.25, "PBEsol": -0.26}, "initial-state_part_in_r²SCAN_eV": -0.34, "final-state_part_in_r²SCAN_eV": 0.07}], "in_r²SCAN": {"bader_charge_without_and_with_the_hole_e": [-0.03, -0.32], "correction_for_the_hole's_images_already_included_eV": 0.0}}, {"line": "O 1s", "atom": "O3", "which_is": "surface O bonded to Ru, and to Si of the species", "atoms_like_it_with_itself": 1, "bond_lengths_ang": {"Ru": [2.05], "species Si": [1.63]}, "height_over_the_clean_face's_outermost_heavy_atom_ang": 0.9, "binding_energy_eV": {"r²SCAN": 528.97, "RPBE": 529.07, "PBEsol": 529.21}, "in_r²SCAN": {"bader_charge_without_and_with_the_hole_e": [-1.31, -0.85], "correction_for_the_hole's_images_already_included_eV": -0.01}}, {"line": "Ru 3d5/2", "atom": "Ru4", "which_is": "surface Ru bonded to 9 Ru, and to Si of the species", "atoms_like_it_with_itself": 1, "bond_lengths_ang": {"Ru": "2.55 to 2.80", "species Si": [2.4]}, "height_over_the_clean_face's_outermost_heavy_atom_ang": -1.2, "binding_energy_eV": {"r²SCAN": 279.67, "RPBE": 279.67, "PBEsol": 279.66}, "shifts": [{"from": "the substrate's own line", "eV": {"r²SCAN": -0.32, "RPBE": -0.32, "PBEsol": -0.34}, "initial-state_part_in_r²SCAN_eV": -0.36, "final-state_part_in_r²SCAN_eV": 0.04}], "in_r²SCAN": {"bader_charge_without_and_with_the_hole_e": [-0.29, -0.56], "correction_for_the_hole's_images_already_included_eV": 0.0}}], "agreement_of_the_functionals": {"shifts_whose_sign_they_agree_on": 3, "shifts_whose_sign_they_disagree_on": 0, "their_mean_span": "0.07 eV, or 5% of the shifts' mean size"}, "clean_face's_top_atoms'_binding_energies_in_r²SCAN_eV": ["O bonded to 3 Ru, 0.0 Å deep: 530.12", "Ru bonded to O and 9 Ru, 1.1 Å deep: 280.10", "Ru bonded to 9 Ru, 1.2 Å deep: 279.49", "Ru bonded to 12 Ru, 3.2 Å deep: 280.20"], "structure": {"about": "In Å, with z along the outward normal. The atoms with lines are numbered, and the rest of the species and the slab's nearest atoms follow.", "cell_ang": [[10.788, 0.0, 0.0], [-5.394, 9.343, 0.0], [0.0, 0.0, 20.0]], "atoms": ["Si1 0.00 0.00 0.00", "Ru2 -0.20 -1.56 -1.95", "O3 -1.45 0.73 0.09", "Ru4 1.20 0.75 -1.93", "H -0.30 -1.70 -0.25", "H 0.62 -0.20 1.33", "Ru -1.60 0.77 -1.95", "Ru 3.76 0.72 -1.92", "Ru -0.20 -3.15 -4.01", "Ru 1.17 -0.78 -4.03", "Ru 2.51 -1.49 -1.91", "Ru -1.57 -0.78 -4.03", "Ru 2.51 1.53 -4.06", "Ru 2.45 3.07 -2.01", "Ru -0.20 1.53 -4.02", "Ru 1.07 -3.96 -1.90", "Ru -1.48 -3.96 -1.90", "Ru -2.92 -1.50 -1.92", "Ru -0.19 3.14 -1.98", "O -2.91 -3.15 -0.79", "O 2.51 -3.14 -0.78", "Ru -4.19 0.71 -1.93", "Ru -2.87 3.09 -2.00"]}, "run_times": ["the ground state of a slab in VASP, in PBEsol and then RPBE and then r²SCAN (71 atoms): 966 s on 16 vCPUs (AMD EPYC).", "a core hole of a slab in VASP, in PBEsol and then RPBE and then r²SCAN, 4 runs (71 atoms): 1,449 to 3,075 s each on 16 vCPUs (AMD EPYC, Intel Xeon)."]}